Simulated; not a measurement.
{"formula": "Ca2MgAl3", "space_group": "R-3m", "property": "optical response and colour of a metal", "method": {"name": "r²SCAN", "program": "dft", "known_error": "In our tests on 21 metals, its reflectance near 633 nm missed the measured one by 4 percentage points in the median, but by 19 to 28 in copper, TiN and AuAl₂, and in an earlier test by 38 in VN."}, "notes": ["The spectrum is that of independent particles, without local fields or spin–orbit coupling. The free electrons' damping isn't calculated, but taken as 0.1 eV. The transitions between bands are smeared by 0.1 eV, and their lifetimes, which would smooth peaks and dips, are left out.", "A reflectance is a flat surface's at normal incidence, and the colour is that of its mirror reflection in daylight. They and ε are means over polarisations. The film is free-standing and has that mean ε, and the sunlight is AM1.5G. The sphere is far smaller than the wavelength, and a value for a range is a mean over photon energy. The dip is the lowest clear local minimum from 390 to 750 nm, and its place is only rough.", "The lowest plasmon is taken as the first energy at which ε₁ rises through zero with an ε₂ under 2, or under 5 if that zero is sharp. The strongest peak of energy loss can lie far higher. Over 8 eV ε₁ often grazes zero, so the plasmon can be many eV wide, and another zero could have counted. Its energy hasn't been tested against measurement."], "structure": {"cell": {"a": 5.782, "c": 14.069}, "sites": [["Ca", "6c", 0, 0, 0.3774], ["Mg", "3a", 0, 0, 0], ["Al", "9d", 0.5, 0, 0.5]], "relaxed_in": "r²SCAN", "starting_structure": "a calculated one from the Alexandria database"}, "values": {"unscreened_plasma_energy_of_free_electrons_eV": 5.79, "least_unscreened_plasma_energy_over_polarisations_eV": 4.75, "polarisation_of_plasmon_and_onset": "across c", "lowest_plasmon_eV": 12.39, "interband_onset_eV": null, "reflectance_percent": {"450 nm": 59, "550 nm": 57, "633 nm": 64, "650 nm": 64}, "permittivity_at_633_nm": {"ε1": -8.7, "ε2": 18}, "dip_in_reflectance": {"wavelength_nm": 520, "reflectance_percent": 55}, "interband_ε2": {"0.5 eV": 38, "0.75 eV": 39, "1 eV": 29, "1.25 eV": 23, "1.5 eV": 16, "2 eV": 17, "3 eV": 10, "5 eV": 4.1}, "plasmonic_quality_−ε1/ε2_at_633_nm": 0.48, "colour_CIELAB": {"L*": 81, "a*": 5, "b*": 1, "C*": 5}, "sunlight_absorbed_by_an_opaque_piece_percent": 33, "daylight_through_a_10_nm_film_percent": 28, "width_of_hyperbolic_range_eV": 0.0, "absorption_of_a_small_sphere_in_water_um2_per_um3": {"400 to 700 nm": 19, "700 to 1350 nm": 4.9}, "mean_interband_ε2_from_800_to_2500_nm": 29}, "ground_state": {"method": "r²SCAN", "program": "dft", "energy_above_hull_meV_per_atom": 25, "magnetic_order": "none"}, "notes_on_the_results": {"notes": ["The free electrons' plasma energy is 5.79 eV (6.3 across c and 4.8 along c). The plasmon is given for light polarised across c, where the crystal conducts best. With the transitions between bands, the lowest plasmon lies at 12.39 eV, where that polarisation's ε₁ rises through zero and ε₂, with the free electrons' part, is 0.10.", "For light polarised across c, the ε₂ of the transitions between bands is already over 1 at 0.3 eV, the lowest energy that is looked at, so no onset is given. A clear window, in which it stays under 1 just above the plasmon, is looked for only where the plasmon lies under 5 eV.", "At 633 nm, depending on the polarisation, it reflects 65% across c and 62% along c, a contrast of 3 points.", "The absorption of a small sphere of it in water has no strong, clear peak between 0.5 and 5 eV, but rises to 129 μm² per μm³ by 5 eV. The sphere's plasmon needs ε₁ near −3.5 and a small ε₂.", "From 1.53 eV to 1.84 eV, ε₁ is negative for one polarisation and positive for another. But to count as hyperbolic it has to be larger in size than ε₂ in both, and no such range is 0.05 eV wide. Within that stretch it comes nearest at 1.68 eV, where ε is −13 + 16i across c and 4.1 + 22i along c."]}, "run_times": {"this_property": ["r²SCAN single point with independent-particle optics (6 atoms, 432 k-points, 71 bands, k·p interpolation between the k-points): 42 s on 4 vCPUs (AMD EPYC)."]}}